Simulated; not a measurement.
{"formula": "Ti2Co2Ir2GaAl", "space_group": "P-4m2", "property": "magnetic ground state among collinear orders", "method": {"name": "r²SCAN", "program": "dft", "known_error": "On metals of V to Ni other than oxides and halides in our tests, it told rightly whether a magnet has a net moment or is an antiferromagnet in 82 of 96, made strong magnets' net moments 14% too large on average, and gave moments to 13 of 22 that have no magnetic order. Its competing phases and elements may have used any of our builds. Put on one zero, their energies agreed within 0.13 meV per atom in nine of ten, but about one magnetic run in fifty ended in another state."}, "notes": ["The moments are spins alone, and a site's is that within a sphere whose radius is about 0.4 of its atom's shortest bond.", "The values with spin–orbit coupling rest on a further run, with no atom moved and the spins started along c. All the others leave it out.", "Plain r²SCAN's moments in the antiferromagnetic metals that we tested were about right where the measured ones are large, but 1 to 2 μB too high where those are about 2 μB or less. Plain r²SCAN also gives moments, small or large, to many metals that have no magnetic order."], "caution": "Some of these results are doubtful; see the notes after them.", "structure": {"cell": {"a": 4.235, "c": 6.01}, "sites": [["Ti", "1a", 0, 0, 0], ["Ti", "1c", 0.5, 0.5, 0.5], ["Co", "2g", 0, 0.5, 0.2502], ["Ir", "2g", 0, 0.5, 0.7467], ["Ga", "1b", 0.5, 0.5, 0], ["Al", "1d", 0, 0, 0.5]], "relaxed_in": "r²SCAN", "starting_structure": "a calculated one from the Open Quantum Materials Database"}, "values": {"magnetic_order": "antiferromagnetic", "kind_of_order_is_decided_in_this_method": true, "net_moment_μB_per_formula_unit": 0.0, "site_moments_μB": {"Co": [1.44, -1.44], "Ir": [0.07, -0.07]}, "with_spin_orbit": {"sizes_of_spin_moments_μB": {"Co": 1.45}}, "without_it_on_the_same_k_points": {"sizes_of_spin_moments_μB": {"Co": 1.44}}, "list_of_orders": [{"order": "the ground state's order (spins opposed in 2/3 of the Co–Co pairs at 4.24 Å and none at 6.01 Å)", "energy_meV_per_magnetic_atom": -33}, {"order": "parallel spins", "energy_meV_per_magnetic_atom": 0}, {"order": "spins opposed in 2/3 of the Co–Co pairs at 4.24 Å and all at 6.01 Å", "energy_meV_per_magnetic_atom": 40}, {"order": "spins opposed in 1/3 of the Co–Co pairs at 4.24 Å and all at 6.01 Å", "energy_meV_per_magnetic_atom": 43}]}, "ground_state": {"method": "r²SCAN", "program": "dft", "energy_above_hull_meV_per_atom": 0}, "notes_on_the_results": {"notes": ["By their coarse meshes of k-points, the list's energies can be several meV off.", "Spins are opposed in 2/3 of the Co–Co pairs at 4.24 Å and in none at 5.99 Å. The spins form alternating (001) layers, 3.0 Å apart.", "This is the lowest state found from nine collinear starts. The list's distances and energies, per Co, are from rougher runs with fewer k-points, on the structure relaxed from parallel spins. With the full k-points, and relaxed only where that promised a gain, this state lies 31 meV per Co below parallel spins. Relaxing this order promised next to no gain, so its structure is the one to which the parallel start relaxed. The list leaves out further states, from +129 up."]}}